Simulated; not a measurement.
{"fragment": "AlCl3", "formula": "AlCl3", "covered_by": "PF3*, 2 in the cell, or 1.9 a nm²", "face": "RuAl(100)", "about": "Part of a network of reactions for the thermal atomic layer deposition of RuAl on itself. The slab was cut from the crystal at rev-vdW-DF2's lattice (a = 2.993 Å), and is 8.8 Å thick, with its lowest 57% of atoms held and Al outermost. In rev-vdW-DF2 it had the lowest surface energy of 8 endings of 5 low-index faces that aren't polar, each in its smallest cell, at chemical potentials midway between those of the film's equilibria with its two neighbouring solids. In rev-vdW-DF2's tests of this slab with Cl, CO and an adatom, a finer k-mesh than the energies' moved an energy of adsorption by up to 0.02 eV (0.9%), a wider cell (where the site was the same) by 0.02 eV (0.9%), and more held layers by 0.02 eV (1.2%), where the percentages are of those energies' mean size.", "method": "Plane-wave PAW DFT in our DFT code. rev-vdW-DF2 made the structures and vibrations, from starts that learned potentials proposed, and r²SCAN+rVV10, optB88-vdW and RPBE are single points on those structures. optB88-vdW is close kin to rev-vdW-DF2, so their agreement shows little. RPBE has no dispersion, so it binds large fragments too weakly, to the slab and to each other. A star marks what is adsorbed. Energies are electronic, with no zero-point energy unless they say so. PET-MAD ran with D3 dispersion. The slab is Al48Ru36, with its lowest 48 atoms held, in a cell of 1.07 nm² by 25 Å, with a dipole correction. Its k-mesh is 2×2 shifted for structures and 3×3 for energies, which are extrapolated from a Gaussian smearing of 0.2 eV. Each energy had a search for lower electronic states. rev-vdW-DF2's also tested for a magnet, and the other methods have spin only where it found one. In a bond or a structure the slab's atoms are marked (s) and the layer's (l), and z is from the slab's highest atom under the layer alone. Atoms count as bonded within 1.22 times the sum of their covalent radii plus 0.1 Å, and hollows of different stacking aren't told apart. Wavenumbers are with the slab held still, so by the reduced mass the stretch of a bond to one of its atoms is too low, by up to about half where that atom is much the lighter. The layer is held still too, so the stretch of a heavy atom's bond to one of its light atoms can be several times too low. The layer's copies are spectators, and whatever the equation names is added to them. Every structure has that same count, which stay whole on the slab but are arranged anew, and its energy is taken against the layer alone, as its own search arranged it, which needn't be the lowest way. What is added can squeeze the spectators into the rest of a small cell, which can cost more than on a wide face at this coverage. Only a metal atom that is added, bare or in a complex, may bond to spectators, and not if one of its ligands is their like. Any other bond to one counts as another species, and so as another step. Whether such a layer would form, or last at a process's temperature, isn't tested here.", "the_layer_alone_in_rev-vdW-DF2": {"copies_by_their_bonds": {"F to 1 Al (×2); P to 4 Al": 2}}, "known_errors": ["Against 9 binding energies of H, O and small molecules on Ru, Rh and Ir, derived from measurements, the mean absolute error was 0.33 eV (29% of the mean size) in rev-vdW-DF2, 0.49 (43%) in r²SCAN+rVV10, 0.33 (29%) in optB88-vdW and 0.29 (25%) in RPBE. In rev-vdW-DF2, all of them were too strong. RPBE's error is mostly that of NH₃ and two alkanes, which it binds too weakly or not at all. In rev-vdW-DF2, 7 differences between them of over 0.2 eV (0.61 on average) were 25% off, and 100% had the right sign. So rev-vdW-DF2 missed our pass mark (0.2 eV and 25%, with differences under 50% off and 85% right in sign). Trends between faces are barely tested. No measured case had a halogen, a precursor or a large ligand, or was on Mo or a compound.", "In all 26 whole reactions that were checked against tabulated enthalpies (of metal halides, carbonyls and RuO₄), all four methods put the way from the gaseous precursor to the film too far uphill, by a mean 1.6 to 1.9 eV a molecule (47% to 57% of the mean size). Their spread doesn't show this error, and how it's shared among the steps is unknown.", "That check is of clean faces. Among spectators only two values were checked, water's binding among O on Ru and CO's barrier to burning among O on Rh (with 0.44 of a layer, against the measured 0.5), and the mean absolute error was 0.18 eV (20% of the mean size) in rev-vdW-DF2, 0.33 (37%) in r²SCAN+rVV10, 0.18 (21%) in optB88-vdW and 0.27 (30%) in RPBE. These are too few for a pass.", "A lower arrangement may exist. A fragment that is no step's reactant has seldom had such a start.", "Of 161 random states and tops on covered faces, a search twice as long from another seed found one lower by over 0.1 eV for 29 (18%), by 1.12 eV at most, and only a higher one for 25. It found one for 1 of the 2 that had none.", "In 14 random cases with no spin in the narrower cells, VASP's r²SCAN+rVV10 gave the saddles' heights over their two ends within 0.008 eV of this program's on average (1.0% of their mean size), and 0.04 eV at worst."], "search": "The learned potential PET-MAD relaxed 56 starts, and then 32 changes to the lowest. The starts brought the free molecule down onto the layer or into a hole in it, or took its poses from the clean face, so a lower form may lie behind a barrier. Some were set aside, as a spectator broke up (22 starts). Another learned potential relaxed the lowest again. DFT relaxed 4 of the proposed structures.", "reaction": "AlCl3(g) → AlCl3*", "its_energy_eV": {"covered": {"rev-vdW-DF2": -2.47, "r²SCAN+rVV10": -2.65, "optB88-vdW": -2.56, "RPBE": -1.4, "range": "1.25 eV, 55% of their mean size (0.18 eV without RPBE)", "signs": "agree"}, "clean": {"rev-vdW-DF2": -2.54, "r²SCAN+rVV10": -2.66, "optB88-vdW": -2.57, "RPBE": -1.67}}, "rise_from_the_clean_face_eV": {"rev-vdW-DF2": 0.07, "r²SCAN+rVV10": 0.0, "optB88-vdW": 0.02, "RPBE": 0.28, "range": "0.28 eV, of values near zero (0.07 eV without RPBE)", "signs": "too near zero to tell"}, "entrance": "PET-MAD pressed the molecule through the layer onto the slab and lifted it off in several ways, and DFT relaxed only the highest point of the lowest one or two, with the height of its centre held and springs that keep its bonds from stretching far, which can raise it. A point whose layer then moved by over 0.8 Å is passed over, so the easiest way in may be lower. It lay 5.1 Å from the slab, and at -0.53 eV against the free molecule in rev-vdW-DF2. So no clear barrier over the gas was seen, but the potential may hide one further in. In rev-vdW-DF2 it takes 0.6 eV/Å to hold it there, so it's on a steep slope, and the top lies elsewhere. The layer moved by up to 0.6 Å in that relaxation, so a point further in may lie higher.", "in_rev-vdW-DF2": {"bonded": "Al to 4 Al and 1 Ru; Cl to 1 Al (×2)", "bonded_on_the_clean_face": "Al to 4 Al and 1 Ru; Cl to 1 Al (×3)", "bonds_to_the_slab_Å": {"Al1–Ru(s)": [2.52], "Al1–Al(s)": [2.79, 2.79, 2.96, 2.96], "Cl3–Al(s)": [2.35], "Cl4–Al(s)": [2.35]}, "own_bonds_Å": {"Al1–Cl2": 2.13, "Al1–Cl3": 2.31, "Al1–Cl4": 2.31}, "bader_charge_e": -0.37, "bader_charges_e": {"Al1": 2.13, "Cl2": -0.78, "Cl3": -0.86, "Cl4": -0.86}, "work_function_eV": {"the_layer_alone": 5.1, "with_it": 5.45}, "to_the_nearest_spectators_Å": ["Cl2–P(l) 3.70", "Cl2–P(l) 3.71"], "structure_Å": "Al1 0.00 0.00 1.69; Cl2 -1.33 0.89 3.10; Cl3 0.21 -2.20 2.36; Cl4 2.11 0.65 2.36; Ru(s) -0.13 0.09 -0.83; Al(s) 0.35 -2.20 0.01; Al(s) -0.60 2.37 0.03; Al(s) 2.16 0.53 0.01; Al(s) -2.42 -0.36 0.03; P(l) -0.94 4.32 1.77; P(l) -4.35 -0.80 1.77"}, "run_times": ["a search for a fragment's layers with the learned potential PET-MAD (100 atoms): 693 s on 16 vCPUs (AMD EPYC).", "anneals by molecular dynamics, and relaxations with a learned potential, and not DFT (92 atoms): 126 s on one shared H100.", "relaxations with a learned potential, and not DFT, 2 runs (92 to 96 atoms): 1 s each on one shared H100.", "rev-vdW-DF2 relaxation of a slab in our DFT code, 9 runs (92 to 96 atoms): 44 to 119 s each on 16 vCPUs (AMD EPYC, Intel Xeon).", "rev-vdW-DF2 single point on a slab in our DFT code, with a search for lower electronic states, 6 runs (92 to 96 atoms): 28 to 687 s each on 16 vCPUs (AMD EPYC, Intel Xeon).", "a search for a fragment's poses with the learned potential PET-MAD (88 atoms): 437 s on 16 vCPUs (AMD EPYC).", "a search for a fragment's poses among spectators with the learned potential PET-MAD (96 atoms): 594 s on 16 vCPUs (AMD EPYC).", "r²SCAN+rVV10 single point on a slab in our DFT code, with a search for lower electronic states, 4 runs (92 to 96 atoms): 138 to 206 s each on 16 vCPUs (AMD EPYC).", "optB88-vdW single point on a slab in our DFT code, with a search for lower electronic states, 4 runs (92 to 96 atoms): 46 to 85 s each on 16 vCPUs (AMD EPYC, Intel Xeon).", "RPBE single point on a slab in our DFT code, with a search for lower electronic states, 4 runs (92 to 96 atoms): 35 to 105 s each on 16 vCPUs (AMD EPYC, Intel Xeon).", "rev-vdW-DF2 force constants of an adsorbate by finite differences in our DFT code (96 atoms): 278 s on 16 vCPUs (AMD EPYC).", "rev-vdW-DF2 relaxation with a molecule's height held in our DFT code, with the learned potential PET-MAD choosing the steps, 2 runs (96 atoms): 263 to 512 s each on 16 vCPUs (AMD EPYC, Intel Xeon)."]}